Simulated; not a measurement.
{"formula": "As", "space_group": "R-3m", "property": "relaxed structure and ground state", "method": {"name": "r²SCAN+D3", "program": "dft", "in_general": "The crystal is relaxed with density functional theory in a plane-wave PAW code, using r²SCAN+D3, with spin. That is r²SCAN, a meta-GGA functional, with the D3(BJ) correction for dispersion forces. DFT starts from a learned potential's guess (PET-MAD or PET-OMat) where that lies near the starting structure, and from the starting structure too where the guess goes far. A few collinear magnetic orders are tried wherever a moment survives, and the relaxation keeps the starting symmetry unless such an order lowers it. All this is at 0 K, for perfectly ordered crystals, without zero-point energy, spin–orbit coupling or a Hubbard U. D3 adds an attraction between pairs of atoms, whose strength goes by their elements and their numbers of neighbours. It is used with Becke–Johnson damping and without its three-body term. D4 has one, but its pair terms differ too, since they depend on charges and have other fitted numbers. In the binding between layers, chains or molecules, that difference outweighed the triples in about half of 38 crystals that we compared. For some elements the pairs' strength can change abruptly with the number of neighbours, which put steps of up to 75 meV per atom in the energies of their measured crystals as we scaled the cells. Such steps turned up with Cr, Mn, Fe, Co, Ni, Ge, Mo, Tc, Ru, Pd, In, Sn, W, Re, Tl and Pb, though seldom with some of them."}, "notes": ["Formation energy: 0.000 eV per atom, from grey As (space group R-3m)."], "values": {"volume_Å3_per_atom": 21.71, "density_g_per_cm3": 5.73, "formation_energy_eV_per_atom": 0.0, "band_gap_eV": 0.0, "magnetic_order": "none"}, "structure": {"cell": {"a": 3.754, "c": 10.673}, "sites": [["As", "6c", 0, 0, 0.2262]], "relaxed_in": "r²SCAN+D3", "starting_structure": "a measured one from the Crystallography Open Database", "before_relaxation": {"space_group": "R-3m", "cell": {"a": 3.76, "c": 10.547}, "sites": [["As", "6c", 0, 0, 0.2271]]}}, "measured": ["Measured at 299 K: a = 3.760 Å and c = 10.547 Å (Schiferl and Barrett, Journal of Applied Crystallography, 1969; COD 9009652). The relaxed volume is 0.9% larger. In the measured cell, the relaxed fractional coordinates put every atom within 0.01 Å of its measured place."], "notes_on_the_results": {"notes": ["Relaxed As: space group R-3m, 2 atoms in the primitive cell, 21.71 Å³ per atom, 5.73 g/cm³", "Neighbours: As has 3 As at 2.51 Å.", "The strongest bonds, judged by their lengths, form layers, and the shortest contact between those is As–As at 3.15 Å.", "DFT ends in this structure both from the starting structure and from a learned potential's guess.", "Magnetism: no moments survive from a start with parallel spins.", "Band gap (r²SCAN+D3): none, as the valence and conduction bands overlap, by at least 0.59 eV. The density of states at the Fermi level, averaged over about 0.1 eV, is 0.08 per eV per atom."]}, "run_times": {"this_calculation": ["r²SCAN+D3 single point, 2 runs (2 atoms, spin-polarised): 3 s (196 k-points) and 7 s (6×6×6 k-mesh) on 4 vCPUs.", "r²SCAN+D3 relaxation, 4 runs (2 atoms): from 7 s (800 k-points, 4 steps) to 95 s (2,048 k-points, 16 steps) on 4 vCPUs, summing to 2.4 min.", "r²SCAN+D3 relaxation (2 atoms, 5,488 k-points, 7 steps): 38 s on 16 vCPUs (Intel Xeon).", "r²SCAN+D3 single point with band energies, 4 runs (2 atoms, 11×11×11 k-mesh): from 2 s (bands at 53 k-points) to 20 s (bands at 1,852 k-points) on 4 vCPUs, summing to 32 s.", "s-dftd3, D3 dispersion energies at several volumes (2 atoms): 1 s on 4 vCPUs (AMD EPYC).", "Together these used 23 vCPU-minutes."]}}